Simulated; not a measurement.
{"formula": "YScBr6", "space_group": "C2", "property": "electric field gradients and quadrupole couplings", "method": {"name": "r²SCAN+rVV10", "program": "dft", "known_error": "In our tests on 74 crystals, 83 quadrupole couplings of various elements lay typically 10% from the measured ones, and within 25% four times in five, though small ones can be far off."}, "notes": ["The gradients are for atoms at rest. Vzz is the tensor's principal value of largest size. A coupling is the size of eQVzz/h, for the isotope's tabulated quadrupole moment Q (Stone, IAEA, INDC(NDS)-0833, 2021). A site's number counts its element's sites in the structure's order.", "The remaining notes are on the crystal's structure and ground state.", "The gap of a halide in r²SCAN+rVV10 is typically 25 to 35% too narrow, by our tests."], "values": {"sites": {"Y": {"Vzz_1e21_V_per_m2": 1.21, "asymmetry": 0.41}, "Sc": {"Vzz_1e21_V_per_m2": -0.24, "asymmetry": 0.48, "isotope": "45Sc", "quadrupole_coupling_size_MHz": 1.28, "highest_NQR_line_MHz": 0.268}, "Br1": {"Vzz_1e21_V_per_m2": -11.7, "asymmetry": 0.48, "Vzz_axis": "at 90° to its shortest bond (to Sc)", "isotope": "79Br", "quadrupole_coupling_size_MHz": 87.3, "highest_NQR_line_MHz": 45.3}, "Br2": {"Vzz_1e21_V_per_m2": -11.4, "asymmetry": 0.5, "Vzz_axis": "at 89° to its shortest bond (to Sc)", "isotope": "79Br", "quadrupole_coupling_size_MHz": 85.1, "highest_NQR_line_MHz": 44.3}, "Br3": {"Vzz_1e21_V_per_m2": -11.5, "asymmetry": 0.47, "Vzz_axis": "at 90° to its shortest bond (to Sc)", "isotope": "79Br", "quadrupole_coupling_size_MHz": 85.9, "highest_NQR_line_MHz": 44.5}}}, "structure": {"cell": {"a": 6.873, "b": 11.89, "c": 6.714, "beta": 109.85}, "sites": [["Y", "2a", 0, 0, 0], ["Sc", "2a", 0, 0.3327, 0], ["Br", "4c", 0.23, 0.1739, 0.249], ["Br", "4c", 0.2343, 0.3363, 0.7577], ["Br", "4c", 0.2439, 0.488, 0.2451]], "relaxed_in": "r²SCAN+rVV10", "starting_structure": "a guess, made by putting other elements into another crystal's structure, and relaxing or resizing it with learned potentials"}, "ground_state": {"method": "r²SCAN+rVV10", "program": "dft", "energy_above_hull_meV_per_atom": 4, "magnetic_order": "none"}, "notes_on_the_results": {"notes": ["By Löwdin's projections, Br1's p orbital along the axis of Vzz holds 1.87 electrons, and the two across it 1.76 each on average; Br2's p orbital along the axis of Vzz holds 1.86 electrons, and the two across it 1.76 each on average; Br3's p orbital along the axis of Vzz holds 1.87 electrons, and the two across it 1.76 each on average. These counts move charge from anions to cations, so they compare only between sites with like neighbours, and to about 0.03 electron. In our tests an imbalance of under 0.2 electron followed the gradient poorly."]}, "run_times": {"this_property": ["r²SCAN+rVV10 single point with electric field gradients (8 atoms, 180 k-points): 28 s on 4 vCPUs (Intel Xeon).", "r²SCAN+rVV10 single point (8 atoms, 180 k-points): 49 s on 4 vCPUs (Intel Xeon).", "Together these used 5.1 vCPU-minutes."]}}